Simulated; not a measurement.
{"formula": "Ag2Al2GeO6", "space_group": "C2/m", "property": "relaxed structure and formation energy", "method": {"name": "r²SCAN", "program": "dft", "known_error": "On oxides and halides in our tests, it missed measured formation enthalpies by 0.07 eV per atom and volumes by 1% on average. Its competing phases and elements may have used any of our builds. Put on one zero, their energies agreed within 0.13 meV per atom in nine of ten, but about one magnetic run in fifty ended in another state."}, "notes": ["A learned potential took the relaxation's first steps, and DFT finished it. No distortion of lower symmetry was looked for, except any that an order of spins or orbitals brings, so the crystal may be unstable against one.", "The hull is built from a list of measured and predicted phases of these elements, in the same method. Most of those were relaxed by a learned potential and then loosely by DFT, which in a few left the potential's cell as it was.", "In our tests the cohesive energies of 22 transition metals missed by 0.4 eV per atom on average, and a compound carries its elements' errors in proportion.", "A label such as O1 counts that element's sites, in the structure's order.", "The formation energy is relative to fcc Ag, fcc Al, diamond Ge and O₂ molecules.", "Our list of phases has no other structure of this formula, so none was compared.", "r²SCAN puts Cu's and Ag's filled d levels too high, so such a compound's gap is typically 0.8 to 1.5 eV too narrow, and can close."], "caution": "Some of these results are doubtful; see the notes after them.", "values": {"formation_energy_eV_per_atom": -2.033, "energy_above_hull_meV_per_atom": 50, "cohesive_energy_eV_per_atom": 5.11, "band_gap_eV": 1.97, "gap_is_direct": false, "least_direct_gap_eV": 2.02, "density_g_per_cm3": 5.56, "volume_Å3_per_atom": 11.9, "magnetic_order": "none", "dimensions_of_bonding": 3, "is_polar": false, "nearest_neighbours_Å": {"Ge–O": 1.86, "Al–O": 1.89, "Ag–O": 2.11}, "neighbours": {"Ag": "2 O at 2.11 Å (179° apart) and 3 Ag (2 at 2.85 and 1 at 2.87 Å)", "Al": "6 O (2 at 1.89, 2 at 1.92 and 2 at 1.93 Å) [AlO₆ octahedron, angles 82 to 99°]", "Ge": "6 O (2 at 1.86 and 4 at 1.92 Å) [GeO₆ octahedron, angles 83 to 97°]", "O1": "1 Ge at 1.86 Å and 2 Al at 1.89 Å", "O2": "1 Ge at 1.92 Å, 2 Al at 1.92 and 1.93 Å and 1 Ag at 2.11 Å"}, "shortest_distances_of_other_pairs_Å": {"Al–Al": 2.79, "Al–Ge": 2.83, "Ag–Ge": 3.48, "Ag–Al": 3.49}, "lowest_mixture_of_other_formulas": [{"formula": "AgAlO2", "space_group": "P6_3/mmc", "share_of_atoms": 0.727, "formation_energy_eV_per_atom": -2.182, "structure_is_from": "the Materials Project"}, {"formula": "GeO2", "space_group": "P4_2/mnm", "share_of_atoms": 0.273, "formation_energy_eV_per_atom": -1.818, "structure_is_from": "the Materials Project"}], "energy_above_that_mixture_meV_per_atom": 50}, "structure": {"cell": {"a": 4.938, "b": 8.585, "c": 7.093, "beta": 119.51}, "sites": [["Ag", "4g", 0, 0.3329, 0], ["Al", "4h", 0, 0.3378, 0.5], ["Ge", "2c", 0, 0, 0.5], ["O", "4i", 0.2179, 0, 0.3482], ["O", "8j", 0.2762, 0.1683, 0.6581]], "relaxed_in": "r²SCAN", "before_relaxation": {"source": "a calculated one from the Alexandria database", "space_group": "C2/m", "cell": {"a": 5.006, "b": 8.626, "c": 6.314, "beta": 109.1}, "sites": [["Ag", "4g", 0, 0.1701, 0], ["Al", "4h", 0, 0.3327, 0.5], ["Ge", "2c", 0, 0, 0.5], ["O", "4i", 0.2624, 0, 0.3355], ["O", "8j", 0.2338, 0.1677, 0.666]]}}, "notes_on_the_results": {"notes": ["The crystal's relaxation moved far from the starting structure.", "Through its 6 O, Al shares edges with 3 Al and 3 Ge. Through its 6 O, Ge shares edges with 6 Al. That count leaves out Ag.", "No moments survive from a start with parallel spins.", "The band gap is indirect, from a point near k = (0.12, 0, 0.17) to Γ. The least direct gap lies at Γ. Here k is in the reciprocal axes of the conventional cell."]}, "run_times": {"relaxation_and_ground_state": ["The learned potential PET-MAD, first guess at the structure, which DFT may not use (11 atoms): 11 s on 4 vCPUs (AMD EPYC).", "r²SCAN single point, 2 runs (11 atoms): 12 s (100 k-points, spin-polarised) and 14 s (324 k-points) on 4 vCPUs (AMD EPYC).", "r²SCAN relaxation, 2 runs (11 atoms): 8 s (80 k-points, 2 steps) and 33 s (100 k-points, 14 steps) on 4 vCPUs (AMD EPYC).", "r²SCAN single point with band energies (11 atoms, 80 k-points, bands at 147 k-points): 8 s on 16 vCPUs (AMD EPYC).", "r²SCAN single point with band energies, 2 runs (11 atoms, 80 k-points): 9 s (bands at 25 k-points) and 9 s (bands at 20 k-points) on 4 vCPUs (AMD EPYC).", "Together these used 8.5 vCPU-minutes."]}}